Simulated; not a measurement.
{"molecule": "TaOCl3", "what": "How trichlorooxotantalum ionises, takes up an electron and breaks into ions, in the gas", "formula": "Cl3OTa", "about": "Each species is calculated as one molecule in vacuum, in its lowest form found. Molecules are chosen to fill series, and some have never been made.", "series": ["The ions of MOCl3, in the gas", "The ions of TaCl3X (X doubly bound), in the gas", "The ions of Ta(O)X3, in the gas", "The ions of TaOClₙ, in the gas", "Ions by the loss of O from MOCl3, in the gas", "Ions by the loss of X from TaCl3X (X doubly bound), in the gas", "Ions by the loss of O from Ta(O)X3, in the gas", "Ions by the loss of O from TaOClₙ, in the gas", "Ions by the loss of Cl from MOCl3, in the gas", "Ions by the loss of Cl from TaCl3X (X doubly bound), in the gas", "Ions by the loss of X from Ta(O)X3, in the gas", "Ions by the loss of Cl from TaOClₙ, in the gas"], "method": {"program": "PySCF 2.15.1, with density fitting. Our own code converges most of its orbitals, by direct minimisation, moves the atoms, and does some of its sums in a faster order.", "structures": "Relaxed in ωB97X-D3(BJ) and def2-TZVP (def2-SVP on C and H past 12 atoms), with core potentials beyond Kr, and with diffuse s and p functions for an anion. Differences of its forces gave the harmonic vibrations. Hirshfeld's charges and spins rest on spherical, spin-restricted Hartree–Fock atoms in their ground configurations, with fractional fillings.", "search": "A neutral's shapes, conformers and spins were searched with the learned potential OrbMol-v2, and then with DFT. Each ion was relaxed in its likely spins, first in def2-SVP, from the neutral's structure, from forms that the potential proposed and, with up to 8 atoms, from stretched and bent ones. It's the lowest form that any start reached, even if its bonds changed. Other isomers weren't searched for, and may lie lower.", "energies": "Differences of single points on those structures, with all electrons and scalar relativity (X2C), in x2c-TZVPPall with diffuse s, p and d functions (on H, x2c-TZVPall with a diffuse s). Each electronic state is the lowest found in ωB97X-D3(BJ), and the other methods start from it. Open shells are unrestricted, and so is a singlet where that was found to lower it. The main method is ωB97M-V, whose VV10 term is added after convergence, and B2GP-PLYP is a double hybrid. Each species has the spin that is lowest in ωB97M-V, unless all three other functionals put another lower. PBE0, and r²SCAN more so, tend to spread a hole or an extra electron too widely, which makes such ions too stable. An anion counts only if it holds its electron, in ωB97M-V and at its own structure, since the energy of one that doesn't depends on the basis.", "CCSD(T)": "On BHandHLYP's determinant of the same state, in x2c-QZVPPall with diffuse s to f functions (on H, x2c-TZVPPall with diffuse s and p). The empty orbitals are cut to the natural ones with fillings over about 10⁻⁴, and MP2 adds the rest. The valence is correlated, with the outer core of groups 1 to 12 and the filled d shell of groups 13 and 14. It isn't extrapolated to a complete basis.", "shared_terms": "Every method's value includes the same spin–orbit shift, from two-component X2C with Boettger's screening, in a split-valence basis, with 30% exact and 70% non-collinear Slater exchange, whose spin part is scaled where a transition metal's spin would otherwise change. In tests that scaling itself lowered a state by up to 0.14 eV (2% of an ionisation energy), and which states had it isn't recorded. The shift can also miss much of a degenerate level's lowering, which matters most in small radicals of heavy metals. Adiabatic values and thresholds are for 0 K, with the same unscaled zero-point energies. Vertical ones have none. An affinity is positive where the anion lies below the neutral.", "neutrals_whose_search_was_refined_in_PBE0-D3(BJ)_in_dft": ["TaOCl3", "TaCl3", "TaOCl2"]}, "checks_against_measurements": ["On 24 measured vertical ionisation energies of transition metals' compounds (d⁰ and d¹⁰ halides and oxides, metallocenes and two carbonyls), ωB97M-V is off by a mean of 0.22 eV (2.3%), which passes the limit of 5% that was set beforehand, as do its trends. It had no case like this one, so this counts as unchecked.", "On 23 measured adiabatic ionisation energies of transition metals' compounds (small oxides, carbonyls, Cp compounds and three monofluorides), ωB97M-V is off by a mean of 0.22 eV (2.9%), which passes the limit of 5% that was set beforehand, as do its trends. It had no case like this one, so this counts as unchecked.", "On 36 measured adiabatic electron affinities of transition metals' compounds (mostly oxides and carbonyls, with only two halides), ωB97M-V is off by a mean of 0.20 eV (9.8%), which passes the limit of 12% that was set beforehand, as do its trends. It had no case like this one, so this counts as unchecked.", "On 14 measured vertical detachment energies (two thirds of them of metal halides' closed-shell anions), ωB97M-V is off by a mean of 0.13 eV (2.7%), but that is too few to judge. It gave no value for 1 more. Its mean signed error is -2.0%, and its largest is 0.22 eV. Its differences between related molecules are 17% off, and 5 of the 5 that are clearly not zero have the right sign. The other methods' mean errors are PBE0-D3(BJ) 11.1% on 14, r²SCAN-D4 15.0% on 14, B2GP-PLYP-D3(BJ) 5.4% on 14, CCSD(T) 1.2% on 14.", "On 16 measured thresholds of dissociative ionisation (of halomethanes, three hydrides and three carbonyls), ωB97M-V is off by a mean of 0.25 eV (2.1%), which passes the limit of 3% that was set beforehand, as do its trends. It had no case like this one, so this counts as unchecked.", "Vertical affinities and the other thresholds have no check of their own."], "check_of_the_search": "120 of these molecules, of up to 25 atoms, were drawn at random and calculated again from other starts, with twice the search. Of 63 main-group ones, 59 kept their ionisation energies and adiabatic affinity within 0.05 eV (about 0.5% of an ionisation energy), and in 1 a value changed by over 0.2 eV or only one search found the ion. Of 57 with a transition metal, 54 kept their ionisation energies and adiabatic affinity within 0.05 eV (about 0.5% of an ionisation energy), and in none a value changed by over 0.2 eV or only one search found the ion.", "check_in_a_second_code": "Psi4 1.11 repeated ωB97M-V's single points for 56 small molecules drawn at random, from its own first guess and with no search for the electronic state. Of 99 adiabatic ionisation energies and affinities, 88 agree within 0.02 eV (about 0.2% of an ionisation energy, or 1% of an affinity), and 9 differ by over 0.1 eV. In 8 of those Psi4's total energies are the higher, as they would be if it stopped in a higher state. The median difference is 0.3 meV. ", "doubts": ["Some of these results are doubtful; see the notes after them."], "ionisation": {"vertical_ionisation_energy": {"eV": {"ωB97M-V": 11.97, "PBE0-D3(BJ)": 11.6, "r²SCAN-D4": 11.33, "B2GP-PLYP-D3(BJ)": 12.26, "CCSD(T)": 12.09}, "agreement": "They agree on its sign, and span 0.93 eV (8% of ωB97M-V's).", "of_which_eV": {"spin–orbit": -0.02}}, "adiabatic_ionisation_energy": {"eV": {"ωB97M-V": 11.36, "PBE0-D3(BJ)": 11.19, "r²SCAN-D4": 11.12, "B2GP-PLYP-D3(BJ)": 11.57, "CCSD(T)": 11.57}, "agreement": "They agree on its sign, and span 0.45 eV (4% of ωB97M-V's).", "of_which_eV": {"zero-point": -0.02, "spin–orbit": 0.01}}, "the_ion's_relaxation_from_the_neutral's_structure_in_ωB97M-V_eV": -0.62, "the_orbital_that_is_emptied_in_ωB97M-V": {"percent_on": {"O 2p": 50, "Cl 3p": 45}, "rms_radius_Å": 2.0, "without_that_electron_it_is_a": "doublet"}}, "attachment": {"vertical_electron_affinity": {"eV": {"ωB97M-V": 1.3, "PBE0-D3(BJ)": 1.22, "r²SCAN-D4": 1.1, "B2GP-PLYP-D3(BJ)": 1.05, "CCSD(T)": 1.12}, "agreement": "They agree on its sign, and span 0.25 eV (19% of ωB97M-V's).", "of_which_eV": {"spin–orbit": 0.14}}, "adiabatic_electron_affinity": {"eV": {"ωB97M-V": 1.69, "PBE0-D3(BJ)": 1.55, "r²SCAN-D4": 1.45, "B2GP-PLYP-D3(BJ)": 1.46, "CCSD(T)": 1.56}, "agreement": "They agree on its sign, and span 0.24 eV (14% of ωB97M-V's).", "of_which_eV": {"zero-point": 0.03, "spin–orbit": 0.03}}, "anion's_vertical_detachment_energy": {"eV": {"ωB97M-V": 2.29, "PBE0-D3(BJ)": 2.17, "r²SCAN-D4": 2.05, "B2GP-PLYP-D3(BJ)": 2.02, "CCSD(T)": 2.1}, "agreement": "They agree on its sign, and span 0.27 eV (12% of ωB97M-V's).", "of_which_eV": {"spin–orbit": 0.05}}, "the_ion's_relaxation_from_the_neutral's_structure_in_ωB97M-V_eV": -0.46, "the_extra_electron's_orbital_in_the_relaxed_anion_in_ωB97M-V": {"percent_on": {"Ta 5d": 68, "Cl 3p": 19, "Ta 6s": 4, "beyond the free atoms' filled and partly filled shells": 7}, "rms_radius_Å": 1.7, "without_that_electron_it_is_a": "singlet"}}, "breaking": {"a_threshold_is": "The least energy that an electron has to bring, for two parts at rest in their lowest forms. An ion can appear later than that, since no barrier or rate of breaking is calculated, and attachment happens only at the molecule's resonances, which aren't calculated either. A negative threshold means that the step gives out energy. To break a bond into neutrals or an ion pair, an electron usually has to excite the molecule first, which can take several eV more than the energy given. Only the breaks that are listed were calculated, and another, such as one within a ligand or the loss of H2 or HX, may need less.", "breaks": [{"parts": [{"species": "TaCl3", "name": "tantalum trichloride", "spins": {"TaCl3": "singlet", "TaCl3⁺": "doublet", "TaCl3⁻": "quartet"}, "in_ωB97M-V_eV": {"adiabatic ionisation energy": 7.69, "adiabatic electron affinity": 1.27}}, {"species": "O", "name": "oxygen atom", "spins": {"O": "triplet", "O⁺": "quartet", "O⁻": "doublet"}, "in_ωB97M-V_eV": {"adiabatic ionisation energy": 13.79, "adiabatic electron affinity": 1.47}}], "thresholds": [{"bond dissociation energy at 0 K": "TaOCl3 → TaCl3 + O", "eV": {"ωB97M-V": 7.91, "PBE0-D3(BJ)": 7.99, "r²SCAN-D4": 8.26, "B2GP-PLYP-D3(BJ)": 8.32, "CCSD(T)": 8.17}, "agreement": "They agree on its sign, and span 0.41 eV (5% of ωB97M-V's).", "of_which_eV": {"zero-point": -0.1, "spin–orbit": -0.13}}, {"dissociative ionisation": "e⁻ + TaOCl3 → TaCl3⁺ + O + 2 e⁻", "eV": {"ωB97M-V": 15.6, "PBE0-D3(BJ)": 15.51, "r²SCAN-D4": 15.74, "B2GP-PLYP-D3(BJ)": 15.82, "CCSD(T)": 15.77}, "agreement": "They agree on its sign, and span 0.31 eV (2% of ωB97M-V's).", "of_which_eV": {"zero-point": -0.09, "spin–orbit": 0.03}, "dissociation_energy_of_TaOCl3⁺_into_these_in_ωB97M-V_eV": 4.24}, {"dissociative ionisation": "e⁻ + TaOCl3 → TaCl3 + O⁺ + 2 e⁻", "eV": {"ωB97M-V": 21.69, "PBE0-D3(BJ)": 21.82, "r²SCAN-D4": 21.95, "B2GP-PLYP-D3(BJ)": 21.97, "CCSD(T)": 21.67}, "agreement": "They agree on its sign, and span 0.30 eV (1% of ωB97M-V's).", "of_which_eV": {"zero-point": -0.1, "spin–orbit": -0.13}, "dissociation_energy_of_TaOCl3⁺_into_these_in_ωB97M-V_eV": 10.33}, {"dissociative attachment": "e⁻ + TaOCl3 → TaCl3⁻ + O", "eV": {"ωB97M-V": 6.64, "PBE0-D3(BJ)": 6.58, "r²SCAN-D4": 6.97, "B2GP-PLYP-D3(BJ)": 7.08, "CCSD(T)": 6.87}, "agreement": "They agree on its sign, and span 0.50 eV (8% of ωB97M-V's).", "of_which_eV": {"zero-point": -0.12, "spin–orbit": 0.04}, "dissociation_energy_of_TaOCl3⁻_into_these_in_ωB97M-V_eV": 8.32}, {"dissociative attachment": "e⁻ + TaOCl3 → TaCl3 + O⁻", "eV": {"ωB97M-V": 6.44, "PBE0-D3(BJ)": 6.63, "r²SCAN-D4": 6.77, "B2GP-PLYP-D3(BJ)": 6.95, "CCSD(T)": 6.78}, "agreement": "They agree on its sign, and span 0.51 eV (8% of ωB97M-V's).", "of_which_eV": {"zero-point": -0.1, "spin–orbit": -0.13}, "dissociation_energy_of_TaOCl3⁻_into_these_in_ωB97M-V_eV": 8.12}, {"ion pair": "e⁻ + TaOCl3 → TaCl3⁺ + O⁻ + e⁻", "eV": {"ωB97M-V": 14.13, "PBE0-D3(BJ)": 14.14, "r²SCAN-D4": 14.25, "B2GP-PLYP-D3(BJ)": 14.45, "CCSD(T)": 14.37}, "agreement": "They agree on its sign, and span 0.32 eV (2% of ωB97M-V's).", "of_which_eV": {"zero-point": -0.09, "spin–orbit": 0.03}}]}, {"parts": [{"species": "TaOCl2", "name": "dichlorooxotantalum", "spins": {"TaOCl2": "doublet", "TaOCl2⁺": "singlet", "TaOCl2⁻": "singlet"}, "in_ωB97M-V_eV": {"adiabatic ionisation energy": 8.73, "adiabatic electron affinity": 1.95}}, {"species": "Cl", "name": "chlorine atom", "spins": {"Cl": "doublet", "Cl⁺": "triplet", "Cl⁻": "singlet"}, "in_ωB97M-V_eV": {"adiabatic ionisation energy": 12.99, "adiabatic electron affinity": 3.59}}], "thresholds": [{"bond dissociation energy at 0 K": "TaOCl3 → TaOCl2 + Cl", "eV": {"ωB97M-V": 4.83, "PBE0-D3(BJ)": 4.85, "r²SCAN-D4": 4.93, "B2GP-PLYP-D3(BJ)": 4.93, "CCSD(T)": 4.83}, "agreement": "They agree on its sign, and span 0.10 eV (2% of ωB97M-V's).", "of_which_eV": {"zero-point": -0.05, "spin–orbit": -0.03}}, {"dissociative ionisation": "e⁻ + TaOCl3 → TaOCl2⁺ + Cl + 2 e⁻", "eV": {"ωB97M-V": 13.56, "PBE0-D3(BJ)": 13.5, "r²SCAN-D4": 13.57, "B2GP-PLYP-D3(BJ)": 13.51, "CCSD(T)": 13.51}, "agreement": "They agree on its sign, and span 0.07 eV (1% of ωB97M-V's).", "of_which_eV": {"zero-point": -0.03, "spin–orbit": -0.04}, "dissociation_energy_of_TaOCl3⁺_into_these_in_ωB97M-V_eV": 2.2}, {"dissociative ionisation": "e⁻ + TaOCl3 → TaOCl2 + Cl⁺ + 2 e⁻", "eV": {"ωB97M-V": 17.82, "PBE0-D3(BJ)": 17.82, "r²SCAN-D4": 17.96, "B2GP-PLYP-D3(BJ)": 17.81, "CCSD(T)": 17.73}, "agreement": "They agree on its sign, and span 0.23 eV (1% of ωB97M-V's).", "of_which_eV": {"zero-point": -0.05, "spin–orbit": -0.01}, "dissociation_energy_of_TaOCl3⁺_into_these_in_ωB97M-V_eV": 6.46}, {"dissociative attachment": "e⁻ + TaOCl3 → TaOCl2⁻ + Cl", "eV": {"ωB97M-V": 2.88, "PBE0-D3(BJ)": 3.07, "r²SCAN-D4": 3.23, "B2GP-PLYP-D3(BJ)": 3.03, "CCSD(T)": 2.82}, "agreement": "They agree on its sign, and span 0.41 eV (14% of ωB97M-V's).", "of_which_eV": {"zero-point": -0.06, "spin–orbit": -0.07}, "dissociation_energy_of_TaOCl3⁻_into_these_in_ωB97M-V_eV": 4.57}, {"dissociative attachment": "e⁻ + TaOCl3 → TaOCl2 + Cl⁻", "eV": {"ωB97M-V": 1.25, "PBE0-D3(BJ)": 1.33, "r²SCAN-D4": 1.36, "B2GP-PLYP-D3(BJ)": 1.42, "CCSD(T)": 1.3}, "agreement": "They agree on its sign, and span 0.17 eV (14% of ωB97M-V's).", "of_which_eV": {"zero-point": -0.05, "spin–orbit": 0.01}, "dissociation_energy_of_TaOCl3⁻_into_these_in_ωB97M-V_eV": 2.93}, {"ion pair": "e⁻ + TaOCl3 → TaOCl2⁺ + Cl⁻ + e⁻", "eV": {"ωB97M-V": 9.97, "PBE0-D3(BJ)": 9.98, "r²SCAN-D4": 10.0, "B2GP-PLYP-D3(BJ)": 10.01, "CCSD(T)": 9.98}, "agreement": "They agree on its sign, and span 0.04 eV (0% of ωB97M-V's).", "of_which_eV": {"zero-point": -0.03, "spin–orbit": 0.0}}]}], "notes": ["In ωB97M-V the lowest dissociative ionisation here is e⁻ + TaOCl3 → TaOCl2⁺ + Cl + 2 e⁻, at 13.56 eV. It's the lowest in the other methods too.", "In ωB97M-V the lowest dissociative attachment here is e⁻ + TaOCl3 → TaOCl2 + Cl⁻, at 1.25 eV. It's the lowest in the other methods too."]}, "structures": [{"species": "TaOCl3", "spin": "singlet", "in_ωB97X-D3(BJ)": {"parts": [{"part": "Ta", "count": 1, "Hirshfeld_charge_e": 0.71}, {"part": "O", "count": 1, "distances_Å": {"Ta–O": 1.696}, "Hirshfeld_charge_e": -0.35}, {"part": "Cl", "count": 3, "distances_Å": {"Ta–Cl": 2.28}, "Hirshfeld_charge_e": -0.12}], "angles_degrees": {"Cl–Ta–Cl": [111], "Cl–Ta–O": [108]}, "zero_point_energy_eV": 0.193, "harmonic_wavenumbers_cm⁻¹": "106 107 123 223 225 412 428 428 1053", "atoms_Å": "Ta 0.000 0.000 0.000; O 1.234 -0.936 -0.693; Cl 0.759 2.143 0.172; Cl -0.468 -0.868 2.055; Cl -1.818 -0.119 -1.369"}}, {"species": "TaOCl3⁺", "spin": "doublet", "⟨S²⟩_in_ωB97M-V": 0.76, "starts_relaxed": {"by the learned potential": 22, "by DFT": 9}, "in_ωB97X-D3(BJ)": {"parts": [{"part": "Ta", "count": 1, "Hirshfeld_charge_e": 0.86, "Hirshfeld_spin": 0.02}, {"part": "O", "count": 1, "distances_Å": {"Ta–O": 1.879}, "Hirshfeld_charge_e": -0.07, "Hirshfeld_spin": 0.89}, {"part": "Cl", "count": 2, "distances_Å": {"Ta–Cl": 2.207}, "Hirshfeld_charge_e": 0.06, "Hirshfeld_spin": 0.01}, {"part": "Cl", "count": 1, "distances_Å": {"Ta–Cl": 2.201}, "Hirshfeld_charge_e": 0.09, "Hirshfeld_spin": 0.07}], "angles_degrees": {"Cl–Ta–Cl": [110, 112, 113], "Cl–Ta–O": [105, 109]}, "zero_point_energy_eV": 0.171, "harmonic_wavenumbers_cm⁻¹": "60 103 122 155 159 468 474 487 727", "atoms_Å": "Ta 0.000 0.000 0.000; O 1.569 -0.768 -0.693; Cl 0.363 2.149 0.346; Cl -0.387 -1.101 1.865; Cl -1.623 -0.250 -1.475"}}, {"species": "TaOCl3⁻", "spin": "doublet", "⟨S²⟩_in_ωB97M-V": 0.75, "starts_relaxed": {"by the learned potential": 22, "by DFT": 10}, "in_ωB97X-D3(BJ)": {"parts": [{"part": "Ta", "count": 1, "Hirshfeld_charge_e": 0.44, "Hirshfeld_spin": 0.81}, {"part": "O", "count": 1, "distances_Å": {"Ta–O": 1.726}, "Hirshfeld_charge_e": -0.46, "Hirshfeld_spin": -0.01}, {"part": "Cl", "count": 2, "distances_Å": {"Ta–Cl": 2.402}, "Hirshfeld_charge_e": -0.34, "Hirshfeld_spin": 0.09}, {"part": "Cl", "count": 1, "distances_Å": {"Ta–Cl": 2.368}, "Hirshfeld_charge_e": -0.29, "Hirshfeld_spin": 0.03}], "angles_degrees": {"Cl–Ta–Cl": [91, 115], "Cl–Ta–O": [110, 114]}, "zero_point_energy_eV": 0.161, "harmonic_wavenumbers_cm⁻¹": "67 86 118 123 204 326 335 353 982", "atoms_Å": "Ta 0.000 0.000 0.000; O 0.832 -1.504 -0.154; Cl -1.363 0.384 -1.940; Cl 1.398 1.808 0.618; Cl -1.949 -0.272 1.375"}}], "notes_on_the_results": {"doubts": ["CCSD(T) is unsure, since its triples move it by 0.66 eV for e⁻ + TaOCl3 → TaCl3⁻ + O.", "The methods disagree on the spin of TaCl3: the triplet is lower in PBE0-D3(BJ), by up to 0.03 eV. The relaxed TaCl3 is taken as the singlet in every method.", "In ωB97M-V, TaCl3 is a mixture of spins (⟨S²⟩ is 0.43, against 0.00 for a pure singlet), and no energy is corrected for that.", "The doublet of TaCl3⁻ lies too close to its quartet to be sure of its spin."]}, "run_times": ["ωB97X-D3(BJ) relaxations of a neutral species, with its vibrations, and its single points in four functionals and with spin–orbit coupling, and its ions at that structure, its Hartree–Fock orbitals and its dipole in small fields, in PySCF (5 atoms): 483 s on 8 vCPUs (AMD EPYC).", "CCSD(T) in a quadruple-zeta basis, in PySCF, 18 runs (4 to 5 atoms): 101 to 2,407 s each on 16 vCPUs (AMD EPYC).", "search over the ions' shapes, conformers and spins, with the learned potential OrbMol-v2, 3 runs (4 to 5 atoms): 21 to 32 s each on 4 vCPUs (AMD EPYC).", "ωB97X-D3(BJ) relaxations of a cation, with its vibrations, and its single points in four functionals and with spin–orbit coupling, in PySCF (5 atoms): 482 s on 8 vCPUs (AMD EPYC).", "ωB97X-D3(BJ) relaxations of an anion, with its vibrations, and its single points in four functionals and with spin–orbit coupling, in PySCF (5 atoms): 538 s on 8 vCPUs (AMD EPYC).", "ωB97X-D3(BJ) relaxations of a neutral species, with its vibrations, and its single points in four functionals and with spin–orbit coupling, and its ions at that structure, its Hartree–Fock orbitals and its dipole in small fields, in PySCF, 4 runs (1 to 4 atoms): 20 to 1,350 s each on 4 vCPUs (AMD EPYC).", "ωB97X-D3(BJ) relaxations of a cation, with its vibrations, and its single points in four functionals and with spin–orbit coupling, in PySCF, 4 runs (1 to 4 atoms): 7 to 685 s each on 4 vCPUs (AMD EPYC, Intel Xeon).", "ωB97X-D3(BJ) relaxations of an anion, with its vibrations, and its single points in four functionals and with spin–orbit coupling, in PySCF, 4 runs (1 to 4 atoms): 10 to 2,117 s each on 4 vCPUs (AMD EPYC, Intel Xeon).", "CCSD(T) in a quadruple-zeta basis, in PySCF, 6 runs (1 atoms): 5 to 10 s each on 4 vCPUs (AMD EPYC)."]}